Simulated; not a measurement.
{"formula": "Mg3Fe4V6O24", "space_group": "P-1", "property": "orbital make-up of the electronic states", "method": {"name": "r²SCAN+U (U = 2.5 eV on Fe and 1 eV on V), with Löwdin's projections of the states", "program": "our DFT code", "known_error": "In our tests on eleven compounds of Cr to Ni, VASP's U, which acts on other orbitals than our DFT code's, gave the d states 1 to 9 points more of the valence edge, in one made the lowest empty state another band's, and moved the d states' centre up by up to 0.4 eV and the anion's p down by up to 0.6 in the five where those were compared, while another choice of orbitals often changes a share by 10 to 60% of itself."}, "notes": ["Our DFT code projects the states on free atoms' orbitals, made orthogonal by Löwdin's method, and our own script averages over energy, so counts and shares are approximate.", "A shell's centre is the mean energy of the middle 80% of its filled states, over all its element's atoms, and its marks are the means around their 10% and 90% points. Its count includes its share of the bonds, so a formally empty shell has one too.", "What a shell has below the lowest energy that is counted, as in the 2s bands of N, O and F, is left out, so its count can be short.", "Energies are from the valence-band top, and states are counted down to −12 eV. A shell may have gaps between its marks, so its centre is a mean and needn't be a level. Weight in a distant band can pull a mark far out, and the centre too.", "The U lowers the filled states of the shell that it acts on and raises the empty ones, so these figures depend on its size.", "The shares of the highest filled and the lowest empty state are means over any states that are degenerate with them. Those within 0.3 eV can differ, since a flatter band nearby can outweigh that state.", "The rest of the states lies in shells that aren't named, such as most elements' outer s, or in no orbital, as between the atoms. Most metals' empty p shells aren't projected on, so their neighbours' counts and shares take in part of that weight.", "The remaining notes are on the crystal's structure and ground state.", "In our tests on oxides, the gap in r²SCAN with a U missed measured ones by 0.5 eV on average, and was about as often too wide as too narrow.", "r²SCAN+U can choose the wrong magnetic order, or give one to a crystal that really has none."], "structure": {"cell": {"a": 6.657, "b": 8.053, "c": 9.738, "alpha": 105.12, "beta": 106.13, "gamma": 101.99}, "sites": [["Mg", "1a", 0, 0, 0], ["Mg", "2i", 0.2784, 0.7967, 0.2902], ["Fe", "2i", 0.0495, 0.7133, 0.5168], ["Fe", "2i", 0.3804, 0.4552, 0.1107], ["V", "2i", 0.0997, 0.5916, 0.8322], ["V", "2i", 0.225, 0.1559, 0.7739], ["V", "2i", 0.3953, 0.2271, 0.3707], ["O", "2i", 0.0123, 0.2142, 0.6666], ["O", "2i", 0.0692, 0.5518, 0.6421], ["O", "2i", 0.1194, 0.8017, 0.9141], ["O", "2i", 0.1313, 0.5357, 0.1527], ["O", "2i", 0.1866, 0.9384, 0.6922], ["O", "2i", 0.219, 0.1997, 0.9583], ["O", "2i", 0.2325, 0.2796, 0.4689], ["O", "2i", 0.2584, 0.0184, 0.2349], ["O", "2i", 0.332, 0.5361, 0.9225], ["O", "2i", 0.3589, 0.7692, 0.4995], ["O", "2i", 0.4425, 0.3753, 0.2789], ["O", "2i", 0.473, 0.2684, 0.7719]], "relaxed_in": "r²SCAN+U (U = 2.5 eV on Fe and 1 eV on V)", "starting_structure": "a calculated one from the Materials Project"}, "values": {"filled_shells": {"Fe 3d": {"electrons_per_atom": 5.6, "centre_eV": -5.61, "lower_mark_eV": -6.6, "upper_mark_eV": -1.7}, "V 3d": {"electrons_per_atom": 2.9, "centre_eV": -3.21, "lower_mark_eV": -4.7, "upper_mark_eV": -1.6}, "O 2p": {"electrons_per_atom": 4.9, "centre_eV": -2.35, "lower_mark_eV": -4.5, "upper_mark_eV": -0.6}}, "shares_within_0.3_eV_of_the_valence_band_top_percent": {"O 2p": 87, "Fe 3d": 8, "V 3d": 2, "the rest": 2}, "shares_within_0.3_eV_of_the_conduction_band_bottom_percent": {"Fe 3d": 75, "V 3d": 16, "O 2p": 7, "the rest": 2}, "shares_of_the_highest_filled_state_percent": {"O 2p": 85, "Fe 3d": 10, "V 3d": 3, "the rest": 2}, "shares_of_the_lowest_empty_state_percent": {"Fe 3d": 69, "V 3d": 22, "O 2p": 7, "the rest": 2}}, "ground_state": {"method": "r²SCAN+U", "program": "our DFT code", "energy_above_hull_meV_per_atom": 2, "magnetic_order": "antiferromagnetic"}, "run_times": {"this_property": ["Our DFT code, r²SCAN+U single point with density of states (37 atoms, 48 k-points, 504-point k-mesh for the density of states, spin-polarised): 9.1 min on 16 vCPUs (AMD EPYC)."]}}